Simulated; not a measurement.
{"formula": "V5Ru6Ir", "space_group": "Immm", "property": "Bader charges", "method": {"name": "r²SCAN, with Bader's analysis of the density", "program": "our DFT code", "known_error": "In our tests on over 100 crystals, our DFT code's and VASP's mean charges of an element differed by 0.01 e in the median, and by about 0.3 e at most, in perchlorates, where our DFT code's match a calculation with all the electrons."}, "notes": ["Sites are numbered by element in the order of the structure's list, and are given only where an element's atoms differ by 0.05 e or more.", "A Bader charge is not an oxidation state: in a salt it's usually smaller, and in an alloy it also counts how the atoms share the space.", "Our own script averages the atoms' charges, and gives any maximum of the density on a bond between two like atoms of a non-metal or metalloid to those atoms.", "Electrons between the atoms, as in an electride, count as an atom's unless the density has a maximum there.", "The values leave out spin–orbit coupling."], "values": {"mean_charges_e": {"V": 1.16, "Ru": -0.82, "Ir": -0.87}, "charges_of_unlike_sites_e": {"V1": 1.14, "V2": 1.19, "V3": 1.14, "Ru1": -0.72, "Ru2": -0.87}, "mean_basin_volumes_Å3": {"V": 9.1, "Ru": 16.5, "Ir": 17.4}}, "structure": {"cell": {"a": 4.046, "b": 6.618, "c": 12.105}, "sites": [["V", "2a", 0, 0, 0], ["V", "4i", 0, 0, 0.3586], ["V", "4j", 0.5, 0, 0.1867], ["Ru", "4h", 0, 0.2848, 0.5], ["Ru", "8l", 0, 0.227, 0.1686], ["Ir", "2d", 0.5, 0, 0.5]], "relaxed_in": "r²SCAN", "starting_structure": "a calculated one from the Alexandria database"}, "ground_state": {"method": "r²SCAN", "program": "our DFT code", "energy_above_hull_meV_per_atom": 60, "magnetic_order": "none"}, "run_times": {"this_property": ["Our DFT code, r²SCAN single point with Bader charges (12 atoms, 540 k-points): 2.2 min on 4 vCPUs (Intel Xeon)."]}}